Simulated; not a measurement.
{"formula": "Ba2CaTeO6", "space_group": "Fm-3m", "property": "point defect", "of": {"defect": "Eu on Ca's site"}, "method": {"name": "r²SCAN supercell at one k-point, searched from several starting structures in PBEsol, corrected for its size, and set against HSE06's band edges", "program": "VASP 6.6.1, with our DFT code for the band edges and the permittivity, and pydefect 0.10.1 for the correction", "known_error": "Levels of a 4f shell weren't checked against measurement, but in r²SCAN Eu's lay 1.1 and 2.9 eV nearer the valence band, in two crystals, than an empirical model of spectra puts them; formation energies were 0.5 eV off for Schottky and Frenkel pairs, nearly all in halides, and a like calculation of neutral oxygen vacancies was 0.8 eV off."}, "notes": ["Where Eu has a partly filled d or f shell, its levels are less sure, since r²SCAN misplaces such a shell. Spin–orbit coupling is left out, though it is strong in the f shell of Eu.", "The remaining notes are on the crystal's structure and ground state.", "The gap in r²SCAN is typically 20 to 30% too narrow, by our tests."], "caution": "Some of these results are doubtful; see the notes after them.", "values": {"host_band_gap_eV": 5.22, "stable_charges": [1, 0, -2], "further_charges_may_be_stable": true, "transition_levels": [{"charges": "+1/0", "above_valence_band_eV": 3.34, "below_conduction_band_eV": 1.88}, {"charges": "0/-2", "above_valence_band_eV": 4.71, "below_conduction_band_eV": 0.51}], "formation_energy_with_fermi_level_at_valence_band_top_eV": {"+1": -3.13, "0": 0.21, "-1": 5.25, "-2": 9.63}, "formation_energy_with_fermi_level_in_mid_gap_eV": -0.52, "growth_for_these_energies": {"favours_the_defect": "most", "chemical_potentials_from_elements_at_0_K_eV": {"Eu": -4.82, "Ca": -5.45}, "in_equilibrium_with": ["solid Ba₃TeO₆ (structure by analogy)", "solid BaTe from the Materials Project", "solid BaTeO₃ from the Materials Project", "solid Eu₆TeO₁₂ (structure by analogy)"]}, "unpaired_electrons": {"+1": 6, "0": 7, "-2": 7}, "capture_of_a_carrier": {"charge_before": 0, "captures": "hole", "zero_phonon_line_eV": 3.34, "relaxation_energy_eV": 0.78, "mean_phonon_energy_meV": 75, "huang_rhys_factor": 10.4, "classical_barrier_to_nonradiative_capture_eV": 2.11, "emission_peak_if_radiative_eV": 2.57, "emission_width_at_300_K_eV": 0.6}}, "structure": {"cell": {"a": 8.409}, "sites": [["Ba", "8c", 0.25, 0.25, 0.25], ["Ca", "4a", 0, 0, 0], ["Te", "4b", 0.5, 0.5, 0.5], ["O", "24e", 0.2705, 0, 0]], "relaxed_in": "r²SCAN", "starting_structure": "a calculated one from the Materials Project"}, "ground_state": {"method": "r²SCAN", "program": "our DFT code", "energy_above_hull_meV_per_atom": 0, "magnetic_order": "none"}, "notes_on_the_results": {"notes": ["Charges from +3 to −3 were calculated, in a supercell of 60 atoms whose images lie 10.3 Å apart. There, at one mean-value k-point, away from Γ, VASP relaxed 23 defect structures with PBEsol, and then, with r²SCAN, the best at each charge that the defect held. A relaxation stops, often at its first step in the second functional, once it is predicted to gain under 4 meV more in the first or 8 meV in the second, and that gain is counted. One that runs out of steps may have up to 50 meV left. The size correction (after Kumagai and Oba) uses a static permittivity of 17.1.", "Aligned by the mean electrostatic potential, HSE06's valence-band top lies 0.81 eV below r²SCAN's, and its conduction-band bottom 0.29 eV above r²SCAN's, whose gap is 4.13 eV with the supercell's settings. These values leave out spin–orbit coupling, which hardly changes the ground state's gap. Unless it is said below, a deep level stays put while those edges move, so its depth changes by that edge's shift.", "The level (0/−2) takes more than one electron at once (negative U), and there the charge −1 lies 0.33 eV higher.", "At a charge of +1, with six unpaired electrons and 98% of the atoms' spin on one Eu, it has 6 O at 2.27 Å, where Ca had 6 O at 2.27 Å. At a charge of 0, with seven unpaired electrons and 97% of the atoms' spin on one Eu, it has 6 O at 2.31 Å, where Ca had 6 O at 2.27 Å. At a charge of −2, with seven unpaired electrons and 96% of the atoms' spin on one Eu, it has 6 O at 2.22 to 2.36 Å, where Ca had 6 O at 2.27 Å. At a charge of −3, with eight unpaired electrons and 85% of the atoms' spin on one Eu, it has 6 O at 2.23 to 2.33 Å, where Ca had 6 O at 2.27 Å.", "At a charge of 0 the defect can capture a hole from the valence-band top, which frees 3.34 eV. The atoms then move, by 1.7 amu^½ Å in mass-weighted distance, and give 0.78 eV to phonons, so the emission peaks at 2.57 eV. Of that relaxation, 0.43 eV is the correction for the cell's size, mostly for the ions' polarisation beyond it. The motion and its forces are only those within the cell. By the forces that set off that motion, the phonons' mean energy is 75 meV, and so the Huang–Rhys factor is 10. That makes the band 0.57 eV wide at half its height in the cold, and 0.60 eV at 300 K. The two states' parabolas cross 2.1 eV up, which is the classical barrier to capture without light. Any error in HSE06's gap passes into these energies. Stiff modes rule the phonons' mean energy, so the Huang–Rhys factor is a lower bound. This isn't the light of a transition within Eu's own d or f shells, which wasn't calculated. The hole is taken from its band's edge, though by this method it first traps itself in this crystal, by 0.47 eV, which would lower the zero-phonon line by as much. In our tests in GaN, this method's emission peaks were 0.15 to 0.9 eV too low.", "At a charge of −3, but for the move of the conduction-band bottom to HSE06's, electrons are bound hardly more deeply than in the perfect crystal, if at all, and may lie on the host. So that charge isn't counted. Whether a charge more negative than −2 is stable isn't known, since that turns on an energy that this method can't give.", "These numbers aren't settled, and are only for information. With the Fermi level at the valence-band top, the formation energy came out at 14.70 eV at a charge of −3. Counted from the valence-band top, the runs put the level (−2/−3) at 5.07 eV.", "O₂ is taken as no richer than at 1000 K and 1 bar, and all else is at 0 K. With the Fermi level less than 3.13 eV above the valence-band top, or less than 0.41 eV below the conduction-band bottom, its energy is below zero, so it would form until it had pushed the Fermi level back.", "By this method, the last electron at a charge of −2 is bound hardly more deeply, if at all, than one that traps itself in the perfect crystal, which gains 0.78 eV with its self-interaction avoided. So it may belong or pass to the host, and that charge may not be stable. Each charge's spin was set by Hund's rule. Only the nearest neighbours are listed, so longer bonds may be left out. HSE06 often makes so wide a gap too narrow, by a few tenths of an eV or, in the widest, by over 2 eV, so levels may lie further from one edge or both than is given, and one just inside the true gap may be missed. The edges' error also passes into the formation energies of charged states, and of those with a shallow or localised carrier."]}, "run_times": {"this_property": ["Our DFT code, HSE06 single point with band energies (10 atoms, 4×4×4 k-mesh, bands at 1 k-point): 30 s on 16 vCPUs (AMD EPYC).", "Our DFT code, r²SCAN single point with band energies (10 atoms, 5×5×5 k-mesh, bands at 4 k-points): 4 s on 4 vCPUs (AMD EPYC).", "Our DFT code, r²SCAN DFPT Γ-point phonons, permittivity and Born charges with their ground state (10 atoms, 4×4×4 k-mesh, further k-points of its own for the field's response): 63 s on 4 vCPUs (Intel Xeon Platinum 8488C).", "pydefect, finite-size charge corrections, 28 runs: 2 s each on 4 vCPUs, summing to 56 s.", "Its runs, timed or not, include those on the perfect crystal, and any on an element, but not those behind its hull of competing phases."]}}